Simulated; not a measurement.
{"formula": "Pd5ZnIn2", "space_group": "Pbam", "property": "relaxed structure and formation energy", "method": {"name": "r²SCAN", "program": "dft", "known_error": "On alloys and other crystals with few anions or none in our tests, it missed measured formation enthalpies by 0.05 eV per atom and volumes by 1.5% on average. Its competing phases and elements may have used any of our builds. Put on one zero, their energies agreed within 0.13 meV per atom in nine of ten, but about one magnetic run in fifty ended in another state."}, "notes": ["A learned potential took the relaxation's first steps, and DFT finished it. No distortion of lower symmetry was looked for, except any that an order of spins or orbitals brings, so the crystal may be unstable against one.", "The hull is built from a list of measured and predicted phases of these elements, in the same method. Most of those were relaxed by a learned potential and then loosely by DFT, which in a few left the potential's cell as it was.", "In our tests the cohesive energies of 22 transition metals missed by 0.4 eV per atom on average, and a compound carries its elements' errors in proportion.", "The states at the Fermi level are averaged over about 0.1 eV.", "A label such as Pd1 counts that element's sites, in the structure's order.", "The formation energy is relative to fcc Pd (ferromagnetic in r²SCAN, unlike the real metal; the moments lower that metal by about 10 meV per Pd atom), hcp Zn and tetragonal In.", "Our list of phases has no other structure of this formula, so none was compared."], "values": {"formation_energy_eV_per_atom": -0.579, "energy_above_hull_meV_per_atom": 0, "cohesive_energy_eV_per_atom": 3.92, "band_gap_eV": 0.0, "states_at_fermi_level_per_eV_per_atom": 0.22, "unenhanced_sommerfeld_coefficient_mJ_per_K2_per_mol_of_atoms": 0.53, "density_g_per_cm3": 10.84, "volume_Å3_per_atom": 15.84, "magnetic_order": "none", "dimensions_of_bonding": 3, "is_polar": false, "nearest_neighbours_Å": {"Pd–Zn": 2.61, "Pd–In": 2.74}, "neighbours": {"Pd1": "4 In at 2.78 Å, 2 Zn at 2.79 Å and 6 Pd (2 at 2.87 and 4 at 2.93 Å) [cuboctahedron]", "Pd2": "1 Zn at 2.66 Å, 4 In (2 at 2.74 and 2 at 2.81 Å) and 7 Pd at 2.80 to 3.00 Å [cuboctahedron]", "Pd3": "2 Zn at 2.61 Å, 4 In (1 at 2.77, 2 at 2.79 and 1 at 2.86 Å) and 6 Pd (2 at 2.91, 2 at 2.93 and 2 at 3.00 Å)", "Zn": "8 Pd (4 at 2.61, 2 at 2.66 and 2 at 2.79 Å) and 4 In at 3.12 Å [distorted cuboctahedron]", "In": "10 Pd at 2.74 to 2.86 Å and 2 Zn at 3.12 Å [cuboctahedron]"}, "shortest_distances_of_other_pairs_Å": {"In–In": 3.69}, "lowest_mixture_of_other_formulas": [{"formula": "Pd2In", "space_group": "Pnma", "share_of_atoms": 0.75, "formation_energy_eV_per_atom": -0.566, "structure_is_from": "the Materials Project"}, {"formula": "PdZn", "space_group": "P4/mmm", "share_of_atoms": 0.25, "formation_energy_eV_per_atom": -0.596, "structure_is_from": "the Materials Project"}], "energy_above_that_mixture_meV_per_atom": -5}, "structure": {"cell": {"a": 5.576, "b": 10.971, "c": 4.143}, "sites": [["Pd", "2a", 0, 0, 0], ["Pd", "4g", 0.0622, 0.2594, 0], ["Pd", "4h", 0.1919, 0.606, 0.5], ["Zn", "2c", 0, 0.5, 0], ["In", "4h", 0.1842, 0.86, 0.5]], "relaxed_in": "r²SCAN", "before_relaxation": {"source": "a calculated one from the Alexandria database", "space_group": "Pbam", "cell": {"a": 5.619, "b": 11.063, "c": 4.199}, "sites": [["Pd", "2a", 0, 0, 0], ["Pd", "4g", 0.0626, 0.2587, 0], ["Pd", "4h", 0.1917, 0.6066, 0.5], ["Zn", "2c", 0, 0.5, 0], ["In", "4h", 0.1842, 0.8602, 0.5]]}}, "notes_on_the_results": {"notes": ["The relaxed crystal is itself among the listed phases, one from Alexandria.", "No lower state came from starting with parallel spins.", "Its electrons could fill whole bands, but these overlap the next by at least 1.21 eV."]}, "run_times": {"relaxation_and_ground_state": ["The learned potential PET-MAD, first guess at the structure, which DFT may not use (16 atoms): 17 s on 4 vCPUs (AMD EPYC).", "r²SCAN single point, 2 runs (16 atoms): 13 s (140 k-points, light settings) and 16 s (40 k-points, spin-polarised) on 4 vCPUs (AMD EPYC).", "r²SCAN single point, 3 runs (16 atoms): from 14 s (140 k-points, spin-polarised, light settings) to 21 s (378 k-points) on 16 vCPUs, summing to 51 s.", "r²SCAN relaxation, 2 runs (16 atoms, 5 steps): 24 s (168 k-points) and 40 s (378 k-points) on 16 vCPUs (Intel Xeon).", "r²SCAN single point with band energies (16 atoms, 180 k-points, bands at 170 k-points): 32 s on 16 vCPUs (Intel Xeon).", "Together these used 42 vCPU-minutes."]}}